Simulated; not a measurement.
{"formula": "C6H8N2O4", "space_group": "P2_1/c", "property": "Bader charges", "method": {"name": "r²SCAN+rVV10, with Bader's analysis of the density", "program": "our DFT code", "known_error": "In our tests on over 100 crystals, our DFT code's and VASP's mean charges of an element differed by 0.01 e in the median, and by about 0.3 e at most, in perchlorates, where our DFT code's match a calculation with all the electrons."}, "notes": ["Sites are numbered by element in the order of the structure's list, and are given only where an element's atoms differ by 0.05 e or more.", "A Bader charge is not an oxidation state: in a salt it's usually smaller, and in an alloy it also counts how the atoms share the space.", "Our own script averages the atoms' charges, and gives any maximum of the density on a bond between two like atoms of a non-metal or metalloid to those atoms.", "The remaining notes are on the crystal's structure and ground state.", "In a crystal of molecules, the gap in r²SCAN+rVV10 was typically 35 to 45% narrower than by G₀W₀ in our tests."], "caution": "The crystal's structure or ground state is in some doubt; see the notes after the results.", "values": {"mean_charges_e": {"C": 0.93, "H": 0.25, "O": -1.24, "N": -1.31}, "charges_of_unlike_sites_e": {"C1": 0.55, "C2": 0.56, "C3": 1.68, "H1": 0.14, "H2": 0.12, "H3": 0.64, "H4": 0.11}, "mean_basin_volumes_Å3": {"C": 8.3, "H": 4.6, "O": 17.7, "N": 14.4}}, "structure": {"cell": {"a": 3.493, "b": 7.218, "c": 14.901, "beta": 82.17}, "sites": [["C", "4e", 0.0062, 0.0495, 0.4134], ["C", "4e", 0.1179, 0.1252, 0.5565], ["C", "4e", 0.325, -0.0012, 0.813], ["H", "4e", 0.0111, 0.091, 0.3435], ["H", "4e", 0.216, 0.2739, 0.102], ["H", "4e", 0.2763, 0.1274, 0.9276], ["H", "4e", 0.4254, 0.6331, 0.281], ["O", "4e", 0.1819, 0.1214, 0.7722], ["O", "4e", 0.3766, 0.0041, 0.8986], ["N", "4e", 0.1239, 0.1738, 0.47]], "relaxed_in": "r²SCAN+rVV10", "starting_structure": "a measured one from the Crystallography Open Database"}, "ground_state": {"method": "r²SCAN+rVV10", "program": "our DFT code", "energy_above_hull_meV_per_atom": 242, "magnetic_order": "none"}, "notes_on_the_results": {"notes": ["The remaining notes are on the crystal's structure and ground state.", "The crystal's relaxation moved far from the starting structure.", "Its volume ends 11% smaller and its cell's c ends 8% shorter than in the measured structure from which it began. The calculation leaves out thermal and zero-point expansion.", "Learned potentials relaxed some other structures of this formula and put them higher, and DFT didn't calculate them, so one may still be lower."]}, "run_times": {"this_property": ["Our DFT code, r²SCAN+rVV10 single point with Bader charges (40 atoms, 108 k-points): 19 s on 16 vCPUs (AMD EPYC)."]}}